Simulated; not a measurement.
{"formula": "Y12Fe6Sb", "space_group": "Im-3", "property": "relaxed structure and formation energy", "method": {"name": "r²SCAN", "program": "dft", "known_error": "On magnetic metals in our tests, it missed measured formation enthalpies by 0.08 eV per atom and volumes by 2% on average. Its competing phases and elements may have used any of our builds. Put on one zero, their energies agreed within 0.13 meV per atom in nine of ten, but about one magnetic run in fifty ended in another state."}, "notes": ["A learned potential took the relaxation's first steps, and DFT finished it. No distortion of lower symmetry was looked for, except any that an order of spins or orbitals brings, so the crystal may be unstable against one.", "The values with spin–orbit coupling rest on a further run, with no atom moved and the spins started along c. All the others leave it out.", "The hull is built from a list of measured and predicted phases of these elements, in the same method. Most of those were relaxed by a learned potential and then loosely by DFT, which in a few left the potential's cell as it was.", "In our tests the cohesive energies of 22 transition metals missed by 0.4 eV per atom on average, and a compound carries its elements' errors in proportion.", "The states at the Fermi level are averaged over about 0.1 eV.", "Our list of phases has no other structure of this formula, so none was compared.", "r²SCAN puts the magnetic metals Cr, Fe and Co too low in energy beside many of their compounds, so one that has been made can seem unstable, most of all where that element is among its competing phases. In our tests, the formation energies of CoSb, Co₂P, Zr₂Co, HfCo₂, FeGe, FeSi and Cr₃Si lay about 0.1 to 0.2 eV per atom above measured ones, but those of Pt's alloys with Cr or Fe (CrPt₃, FePt, FePt₃ and Fe₃Pt) lay about as far below.", "r²SCAN can give a metal moments that are too large, or that the real one lacks, and can choose the wrong order."], "structure": {"cell": {"a": 9.836}, "sites": [["Y", "24g", 0, 0.1954, 0.2982], ["Fe", "12e", 0.1103, 0, 0.5], ["Sb", "2a", 0, 0, 0]], "relaxed_in": "r²SCAN", "before_relaxation": {"source": "a calculated one from the Alexandria database", "space_group": "Im-3", "cell": {"a": 9.764}, "sites": [["Y", "24g", 0, 0.197, 0.3], ["Fe", "12e", 0.1081, 0, 0.5], ["Sb", "2a", 0, 0, 0]]}}, "values": {"formation_energy_eV_per_atom": -0.066, "energy_above_hull_meV_per_atom": 107, "cohesive_energy_eV_per_atom": 4.28, "band_gap_eV": 0.0, "states_at_fermi_level_per_eV_per_atom": 0.9, "unenhanced_sommerfeld_coefficient_mJ_per_K2_per_mol_of_atoms": 2.12, "density_g_per_cm3": 5.32, "volume_Å3_per_atom": 25.05, "magnetic_order": "ferromagnetic", "kind_of_order_is_decided_in_this_method": true, "net_moment_μB_per_formula_unit": 8.9, "formation_energy_with_spin_orbit_eV_per_atom": -0.067, "band_gap_with_spin_orbit_eV": 0.0, "states_at_fermi_level_with_spin_orbit_per_eV_per_atom": 0.9, "dimensions_of_bonding": 3, "is_polar": false, "nearest_neighbours_Å": {"Fe–Fe": 2.17, "Y–Fe": 2.76, "Y–Sb": 3.51}, "neighbours": {"Y": "4 Fe (1 at 2.76, 2 at 2.97 and 1 at 3.52 Å), 1 Sb at 3.51 Å and 8 Y (4 at 3.60 and 4 at 3.65 Å)", "Fe": "1 Fe at 2.17 Å and 8 Y (2 at 2.76, 4 at 2.97 and 2 at 3.52 Å)", "Sb": "12 Y at 3.51 Å [icosahedron]"}, "lowest_mixture_of_other_formulas": [{"formula": "Y6Fe13Sb", "space_group": "I4/mcm", "share_of_atoms": 0.486, "formation_energy_eV_per_atom": -0.187, "structure_is_by_analogy": true}, {"formula": "Y", "share_of_atoms": 0.439}, {"formula": "Y5Sb3", "space_group": "P6_3/mcm", "share_of_atoms": 0.076, "formation_energy_eV_per_atom": -1.094, "structure_is_from": "the Materials Project"}], "energy_above_that_mixture_meV_per_atom": 107}, "notes_on_the_results": {"notes": ["The formation energy is relative to hcp Y (ferromagnetic in r²SCAN, unlike the real metal; the moments lower that metal by about 40 meV per Y atom), ferromagnetic bcc Fe and rhombohedral Sb.", "The relaxed crystal is itself among the listed phases, one from Alexandria."]}, "run_times": {"relaxation_and_ground_state": ["The learned potential PET-OMat, first guess at the structure, which DFT may not use (19 atoms): 10 s on 4 vCPUs (AMD EPYC).", "r²SCAN single point, 2 runs (19 atoms): 20 s (5×5×5 k-mesh, light settings) and 26 s (3×3×3 k-mesh, spin-polarised) on 4 vCPUs (Intel Xeon).", "r²SCAN single point, 15 runs (spin-polarised): from 9 s (19 atoms, 108 k-points, light settings) to 95 s (38 atoms, 96 k-points) on 16 vCPUs, summing to 8.2 min.", "r²SCAN relaxation, 2 runs (spin-polarised): 23 s (19 atoms, 5×5×5 k-mesh, 6 steps) and 68 s (38 atoms, 54 k-points, 5 steps) on 16 vCPUs.", "r²SCAN single point with band energies (19 atoms, 6×6×6 k-mesh, bands at 35 k-points, spin-polarised): 77 s on 16 vCPUs (Intel Xeon).", "r²SCAN single point with density of states (19 atoms, 4×4×4 k-mesh, 8×8×8 k-mesh for the density of states, spin-polarised): 12 s on 16 vCPUs (AMD EPYC).", "r²SCAN+SOC single point with density of states (19 atoms, 4×4×4 k-mesh, 8×8×8 k-mesh for the density of states): 4.2 min on 16 vCPUs (Intel Xeon).", "Together these used 4.2 vCPU-hours."]}}